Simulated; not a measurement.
{"formula": "Sr3WN4", "space_group": "Pmn2_1", "property": "point defect", "of": {"defect": "interstitial Sr"}, "method": {"name": "HSE06 supercell at one k-point, with the atoms held where r²SCAN left them after a search in PBEsol, and corrected for its size", "program": "VASP 6.6.1, with our DFT code for the band gap and the permittivities, and pydefect 0.10.1 for the correction"}, "notes": ["Charges from +2 to 0 were calculated, in a supercell of 64 atoms whose images lie 11.4 Å apart. There, at one mean-value k-point, away from Γ, VASP relaxed seven defect structures with PBEsol, and then, with r²SCAN, the best at each charge that the defect held. A relaxation stops, often at its first step in the second functional, once it is predicted to gain under 4 meV more in the first or 8 meV in the second, and that gain is counted. One that runs out of steps may have up to 50 meV left. The size correction (after Kumagai and Oba) uses a static permittivity of 8.9 to 11.7 by axis.", "VASP then ran HSE06 on three of the defect's structures and on the perfect cell, with the atoms held. Those are the states that were stable in r²SCAN or might become so, and the hybrid hasn't tested any other charge. The valence-band top is the perfect cell's highest level, moved by r²SCAN's step from its k-point to the true top, and the gap of 3.1 eV is HSE06's by our DFT code. These values leave out spin–orbit coupling, which hardly changes the ground state's gap.", "Only its likeliest places were calculated, so a lower one may have been missed. Only the nearest neighbours are listed, so longer bonds may be left out.", "The remaining notes are on the crystal's structure and ground state.", "The gap in r²SCAN is typically 20 to 30% too narrow, by our tests."], "caution": "Some of these results are doubtful; see the notes after them.", "values": {"host_band_gap_eV": 3.13, "stable_charges": [2, 1, 0], "further_charges_may_be_stable": true, "transition_levels": [{"charges": "+2/+1", "above_valence_band_eV": 2.34, "below_conduction_band_eV": 0.79}, {"charges": "+1/0", "above_valence_band_eV": 2.37, "below_conduction_band_eV": 0.76}]}, "structure": {"cell": {"a": 7.922, "b": 6.885, "c": 5.69}, "sites": [["Sr", "2a", 0, 0.1437, 0], ["Sr", "4b", 0.2433, 0.3255, 0.4989], ["W", "2a", 0, 0.821, 0.4662], ["N", "2a", 0, 0.0878, 0.5459], ["N", "2a", 0, 0.8161, 0.142], ["N", "4b", 0.2023, 0.692, 0.5525]], "relaxed_in": "r²SCAN", "starting_structure": "a calculated one from the Open Quantum Materials Database"}, "ground_state": {"method": "r²SCAN", "program": "our DFT code", "energy_above_hull_meV_per_atom": 49, "magnetic_order": "none"}, "notes_on_the_results": {"notes": ["As the Fermi level rises through the gap, the defect's charge goes from +2 to +1, then 0. (+2/+1) lies 2.34 eV above the valence-band top and 0.79 eV below the conduction-band bottom. (+1/0) lies 2.37 eV above the valence-band top and 0.76 eV below the conduction-band bottom. No negative state was found to be stable in the gap.", "Counting from the valence-band top, the study from r²SCAN's energies, in the same gap, has (+2/0) at 2.37 eV.", "At a charge of +2, it has 5 N at 2.56 to 2.68 Å and 3 Sr at 2.93 Å. At a charge of +1, with one unpaired electron and 31% of the atoms' spin on one Sr, it has 5 N at 2.51 to 2.69 Å, 2 Sr at 2.90 to 3.07 Å and 1 W at 2.95 Å, and 2 Sr atoms have moved 0.9 Å away from it. At a charge of 0, it has 5 N at 2.53 to 2.71 Å, 1 Sr at 2.89 Å and 1 W at 2.96 Å, and 2 Sr atoms have moved 0.9 Å away from it.", "No run was made at a negative charge, since the search stops where PBEsol shows no level of the defect's own for more electrons, so such a state isn't ruled out.", "The charge +1 is stable by only 0.02 eV, which is within this method's error, so it may not be stable at all. HSE06 often makes so wide a gap too narrow, by a few tenths of an eV or, in the widest, by over 2 eV, so levels may lie further from one edge or both than is given, and one just inside the true gap may be missed.", "The remaining notes are on the crystal's structure and ground state.", "The crystal lies 49 meV per atom above another structure of this formula, one built by analogy with a form of Sr₃MoN₄, in space group C2/c."], "on_the_method": {"known_error": "This sort of defect wasn't checked systematically, but donors' levels deeper than 0.1 eV were 0.3 eV from measured ones on average, and anion vacancies' 0.5 eV."}}, "run_times": {"this_property": ["Our DFT code, r²SCAN single point (16 atoms, 36 k-points): 10 s on 4 vCPUs (AMD EPYC).", "Our DFT code, HSE06 single point with band energies (16 atoms, 36 k-points, bands at 1 k-point): 65 s on 16 vCPUs (AMD EPYC).", "Our DFT code, r²SCAN single point with band energies (16 atoms, 90 k-points, bands at 4 k-points): 20 s on 4 vCPUs (AMD EPYC).", "Our DFT code, r²SCAN DFPT Γ-point phonons, permittivity and Born charges with their ground state (16 atoms, 48 k-points, further k-points of its own for the field's response): 57 s on 16 vCPUs (AMD EPYC).", "pydefect, finite-size charge corrections, 12 runs: 2 to 3 s each on 4 vCPUs (AMD EPYC), summing to 26 s.", "Its runs, timed or not, include those on the perfect crystal, and the semilocal search for the defect's structures."]}}